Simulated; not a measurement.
{"formula": "Cs4P2Se9", "space_group": "C2/c", "property": "refractive index and optical absorption", "method": {"name": "r²SCAN+rVV10 by independent particles, moved to HSE06's gap, without excitons, local fields, phonons or spin–orbit coupling", "program": "dft", "known_error": "In our tests on 54 crystals with direct gaps over 1.2 eV, it missed the refractive index measured below the gap by 3% on average, while Abbe numbers were about a quarter too high, and absorption near the edge was often only half the measured."}, "notes": ["Local fields, which are strong in a molecule or a molecular ion, would lower the index most along its bonds, and can halve the birefringence.", "The onsets share the error of HSE06's gap. In our tests on 150 semiconductors to which it gave 1 to 4 eV, HSE06 missed the measured gap by 0.3 eV on average, and was up to about 1 eV too narrow in ionic ones.", "Coordinates of k are in the reciprocal axes of the conventional cell.", "The remaining notes are on the crystal's structure and ground state.", "The gap in r²SCAN+rVV10 is typically 20 to 30% too narrow, by our tests."], "structure": {"cell": {"a": 10.09, "b": 10.568, "c": 19.512, "beta": 93.48}, "sites": [["Cs", "8f", 0.034, 0.2511, 0.4756], ["Cs", "8f", 0.1599, 0.096, 0.8281], ["P", "8f", 0.2399, 0.0073, 0.6224], ["Se", "4e", 0, 0.4043, 0.25], ["Se", "8f", 0.0323, 0.4738, 0.8503], ["Se", "8f", 0.1281, 0.1242, 0.1811], ["Se", "8f", 0.1931, 0.2018, 0.646], ["Se", "8f", 0.2495, 0.4636, 0.9869]], "relaxed_in": "r²SCAN+rVV10", "starting_structure": "a calculated one from the Materials Project"}, "values": {"refractive_index_at_long_wavelengths": 2.22, "electronic_permittivity": 4.92, "refractive_index_at_589_nm": 2.41, "refractive_index_at_589_nm_by_polarisation": {"at 18° from a": 2.28, "along b": 2.32, "at 21° from c": 2.61}, "birefringence_at_long_wavelengths": 0.222, "birefringence_at_589_nm": 0.324, "abbe_number": null, "onset_of_direct_absorption_at_1_per_μm_eV": 2.56, "onset_above_band_gap_eV": 0.12, "onset_of_direct_absorption_at_10_per_μm_eV": 3.03, "direct_absorption_at_589_nm_per_μm": 0, "efficiency_of_an_ideal_solar_cell_0.5_μm_thick_by_direct_absorption_percent": 11.1}, "ground_state": {"method": "r²SCAN+rVV10", "program": "dft", "energy_above_hull_meV_per_atom": 0, "magnetic_order": "none"}, "notes_on_the_results": {"notes": ["Every transition is moved up by 0.63 eV, which makes the least direct gap 2.44 eV, as in HSE06. That is also its band gap.", "The transition across r²SCAN+rVV10's least direct gap, at the zone-boundary point k = (0.5, 0.5, −0.5), is forbidden or nearly so: its Kane energy 2|p|²/m is under 0.01 eV. The first transition at that point whose mean Kane energy is 1 eV or more lies 0.75 eV higher.", "Some polarisation reaches 1 per μm at 2.51 eV, and at 2.64 eV all of them do, a spread of 0.13 eV. The first polarisation lies at 33° from c and the last along b, 90° apart.", "Up to 9 eV, the mean ε₂, smoothed by 0.1 eV, has peaks of 4.1 at 3.2 eV, 3.7 at 4.8 eV, 5.5 at 7.1 eV and 6.1 at 7.9 eV.", "The mean index rises by 0.2638 from 656 to 486 nm, for an Abbe number of 5.3, which doesn't count, since the crystal absorbs at or near those wavelengths.", "Sunlight (AM1.5G) offers 7.0 mA/cm² above the band gap of 2.44 eV, of which a film 500 nm thick on a mirror, with no reflection at its front, absorbs 5.6. With only the radiative loss of a perfect absorber with that gap, a film's efficiency would be 11.1%."]}, "run_times": {"this_property": ["HSE06 single point with band energies (30 atoms, 9 k-points, bands at 6 k-points): 85 s on 32 vCPUs (AMD EPYC).", "r²SCAN+rVV10 single point with independent-particle optics (30 atoms, 16 k-points, 366 bands, k·p interpolation between the k-points): 52 s on 16 vCPUs (AMD EPYC).", "r²SCAN+rVV10 single point with independent-particle optics (30 atoms, 16 k-points, 1 k-point for the optics, 60 empty bands): 40 s on 16 vCPUs (AMD EPYC).", "Together these used 70 vCPU-minutes."]}}